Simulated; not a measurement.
{"formula": "Ta6Nb3Zn", "space_group": "P2_1/m", "property": "plasma frequency and Fermi velocity", "method": {"name": "r²SCAN", "program": "The DFT code and BoltzTraP2 26.3.1", "known_error": "In our tests on 28 metals, its plasma frequencies missed the measured ones by 13% in the median and were mostly too high, most of all in the magnets Fe and FeSn, at 1.7 and 2.6 times the measured."}, "notes": ["BoltzTraP2 interpolated the bands from 3219 irreducible k-points. The sums over the Fermi surface are at 300 K, without spin–orbit coupling. The plasma frequency is Drude's, unscreened. All electrons are taken to have one mean free path λ, which isn't calculated. Correlations that make electrons heavier are left out."], "values": {"plasma_frequency_eV": 3.1, "rms_fermi_velocity_1e5_m_per_s": 2.57, "resistivity_times_mean_free_path_1e-16_ohm_m2": 14.6, "lowest_plasma_frequency_eV": 2.82, "highest_plasma_frequency_eV": 3.54, "resistivity_times_mean_free_path_along_best_axis_1e-16_ohm_m2": 12.1, "resistivity_times_mean_free_path_along_worst_axis_1e-16_ohm_m2": 16.7}, "structure": {"cell": {"a": 7.959, "b": 4.705, "c": 9.865, "beta": 107.2}, "sites": [["Ta", "2e", 0.0408, 0.25, 0.3945], ["Ta", "2e", 0.2617, 0.25, 0.9985], ["Ta", "2e", 0.3458, 0.25, 0.2965], ["Ta", "2e", 0.4509, 0.25, 0.5918], ["Ta", "2e", 0.6417, 0.25, 0.1885], ["Ta", "2e", 0.8682, 0.25, 0.8013], ["Nb", "2e", 0.1631, 0.25, 0.7032], ["Nb", "2e", 0.7478, 0.25, 0.4992], ["Nb", "2e", 0.9415, 0.25, 0.0953], ["Zn", "2e", 0.5612, 0.25, 0.8846]], "relaxed_in": "r²SCAN", "starting_structure": "a calculated one from the Alexandria database"}, "ground_state": {"method": "r²SCAN", "program": "dft", "energy_above_hull_meV_per_atom": 51, "magnetic_order": "none"}, "notes_on_the_results": {"notes": ["The plasma frequency is 3.54 eV at 7° from a, 2.89 along b and 2.82 at 7° from the normal to the ab plane, with a root mean square of 3.10. On their own k-mesh, these sums have 0.98 states per eV and atom at the Fermi level.", "The resistivity times λ is 12.1 × 10⁻¹⁶ Ω m² at 10° from a, 15.9 along b and 16.7 at 10° from the normal to the ab plane, with a harmonic mean of 14.6."]}, "run_times": {"this_property": ["r²SCAN single point with band energies, 13 runs (20 atoms, 140 k-points): from 13 s (bands at 63 k-points) to 2.0 min (bands at 804 k-points) on 16 vCPUs, summing to 13 min.", "BoltzTraP2, band interpolation and Boltzmann transport, 4 runs (20 atoms, 15 bands): from 3 s (63 irreducible k-points) to 8 s (1,206 irreducible k-points) on 4 vCPUs (Intel Xeon), summing to 18 s.", "BoltzTraP2, band interpolation and Boltzmann transport (20 atoms, 15 bands, 3,219 irreducible k-points): 50 s on 32 vCPUs (AMD EPYC).", "Together these used 3.9 vCPU-hours."]}}